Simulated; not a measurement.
{"formula": "Zn2Si2As3P", "space_group": "C2", "property": "vacancy", "of": {"defect": "As vacancy", "site": ["As", "4c", 0.2499, 0.7599, 0.2611], "charge": 0}, "method": {"name": "r²SCAN supercell, relaxed in a fixed cell", "program": "dft", "known_error": "In 25 pure metals the vacancy's energy was 0.3 eV from the measured one on average and up to 1.1 eV off, and five vacancies other than O's in compounds with a gap were 0.2 to 1.1 eV too low; no alloy or metallic compound was checked, and of magnetic compounds only two oxides, whose O vacancies were 0.3 and 0.9 eV too high."}, "notes": ["It is in a supercell of 64 atoms that repeats every 11.1 Å.", "In the compound the chemical potential of As is at most its element's, and wherever it is lower, the vacancy costs less by as much.", "Only the neutral defect was calculated, though in a crystal with a gap a charged one may cost less.", "An element's sites are numbered in the order in which the structure lists them.", "The remaining notes are on the crystal's structure and ground state.", "The gap in r²SCAN is typically 20 to 30% too narrow, by our tests."], "structure": {"cell": {"a": 12.112, "b": 5.557, "c": 5.537, "beta": 116.85}, "sites": [["Zn", "4c", 0.1212, 0, 0.8621], ["Si", "4c", 0.1232, 0.514, 0.3786], ["As", "2a", 0, 0.2726, 0], ["As", "4c", 0.2499, 0.7599, 0.2611], ["P", "2b", 0, 0.74, 0.5]], "relaxed_in": "r²SCAN", "starting_structure": "a calculated one from the Materials Project"}, "values": {"formation_energy_with_its_atom_put_in_its_element_eV": 3.17, "the_same_with_no_atom_moved_eV": 3.57, "element_as": "black As (space group Cmce, not its usual form)", "change_of_net_moment_muB": 1.0}, "ground_state": {"method": "r²SCAN", "program": "dft", "energy_above_hull_meV_per_atom": 4, "magnetic_order": "none"}, "notes_on_the_results": {"notes": ["Of the sites that DFT relaxed, the cheapest is As2. The energy with no atom moved is rough, since it adds the gain by relaxing as found on the relaxation's coarser k-points.", "Relaxing moves the nearest atoms: 2 Si by 0.26 Å inwards; 2 Zn by 0.21 Å outwards on average.", "The crystal's gap in r²SCAN is 1.43 eV, and the vacancy leaves 1.0 empty states in it, about 0.8 eV above the valence band. Its filled levels lie up to about 0.3 eV above the valence band, so any electrons that it frees lie there or lower.", "The final run's finer k-points raised the vacancy's energy by 0.09 eV, which is included. A learned potential (PET-OMat) gave DFT its first guesses. It also pushed the atoms around this vacancy to look for other minima, and the lowest that it reached in that way led DFT to the same energy as another starting structure. Also relaxed: As1, 0.08 eV higher (its largest move is Zn's 0.28 Å and its highest filled level lies about 0.6 eV above the valence band)."]}, "run_times": {"this_property": ["The learned potential PET-OMat, relaxations of a supercell with a vacancy (63 atoms, 2 defect positions): 36 s on 16 vCPUs (AMD EPYC).", "r²SCAN relaxation in a fixed cell, 7 runs (4 k-points): from 17 s (63 atoms, 7 steps) to 2.4 min (63 atoms, spin-polarised, 13 steps) on 16 vCPUs, summing to 6.0 min.", "r²SCAN single point, 12 runs (63 atoms): from 14 s to 68 s (both of those: 4 k-points, spin-polarised) on 16 vCPUs, summing to 8.1 min.", "r²SCAN single point, 3 runs: from 6 s (8 atoms, 32 k-points) to 66 s (63 atoms, 4 k-points) on 4 vCPUs (Intel Xeon), summing to 98 s.", "Together these used 4.0 vCPU-hours.", "Its runs, timed or not, include those on the perfect crystal, but not any shared ones behind its element's energy."]}}